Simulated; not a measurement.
{"formula": "KPt2Se3", "space_group": "R-3m", "property": "lattice thermal conductivity", "of": {"temperature_K": 300}, "method": {"name": "the phonons' Boltzmann equation with three-phonon, four-phonon and isotope scattering, and wave-like tunnelling between branches, on forces from r²SCAN+rVV10", "program": "The DFT code, phono3py 4.13 and FourPhonon 1.3, with our own scripts for the force constants", "known_error": "In our test of r²SCAN near 300 K on 44 crystals that are bonded in three dimensions, it lay typically 13% above single crystals' measured values and 50% above polycrystals', and one in ten was off by a factor of 2."}, "notes": ["The crystal is taken as perfectly ordered, and any mixing of its elements on one kind of site, as in a solid solution, would usually lower the conductivity, and greatly if their masses differ widely.", "The conductivity is a mean over directions, for the perfect lattice as it is at 0 K, whether or not that survives to this temperature.", "The force constants were fitted to the forces in 90 randomly displaced supercells, with Born charges found by perturbation theory with r²SCAN.", "The strongest bonds set the cubic forces' share, which says little of a loosely held atom.", "The carriers' medians are weighted by the heat that each mode carries, and that of the free path needn't be the product of the other two. These medians follow whichever modes still carry the heat, so more scattering can raise them.", "The carriers' speed along a direction is only its part that way, and the figures that name no direction are of the mean.", "Branches are counted from the lowest at each wavevector.", "The phonons' mesh has 729 wavevectors, and a listed mode's share of the heat is that of all its equivalent wavevectors together. The modes nearest Γ also stand for the longer waves that the mesh misses, so their shares, and those of the lowest frequencies, depend on the mesh.", "Tunnelling between branches is in the conductivity, and is left out of the shares of the heat and of the medians.", "An element's sites are numbered in the order in which the structure lists them.", "Wavevectors q are in the reciprocal axes of the conventional cell.", "The values leave out spin–orbit coupling.", "The remaining notes are on the crystal's structure and ground state.", "With spin–orbit coupling a gap in r²SCAN+rVV10 is usually too narrow, so it needn't be nearer the real one than the gap without."], "caution": "The crystal's structure or ground state is in some doubt; see the notes after the results.", "structure": {"cell": {"a": 7.38, "c": 18.988}, "sites": [["K", "6c", 0, 0, 0.2008], ["Pt", "3a", 0, 0, 0], ["Pt", "9e", 0.5, 0, 0], ["Se", "18h", 0.1626, 0.8374, 0.6003]], "relaxed_in": "r²SCAN+rVV10", "starting_structure": "a calculated one from the Materials Project"}, "values": {"conductivity_W_per_m_K": 3.6, "conductivity_by_axis_W_per_m_K": {"a": 4.9, "b": 4.9, "c": 0.98}, "isotopically_pure_conductivity_W_per_m_K": 3.7, "conductivity_in_100_nm_grains_W_per_m_K": 2.1, "conductivity_by_axis_within_one_100_nm_grain_W_per_m_K": {"a": 2.8, "b": 2.8, "c": 0.63}, "frequency_below_which_heat_is_carried_in_100_nm_grains_cm-1": {"50%": 39, "90%": 126}, "percent_of_heat_by_the_lowest_three_branches_in_100_nm_grains": 61, "lattice_thermal_diffusivity_mm2_per_s": 2.3, "isochoric_heat_capacity_MJ_per_m3_K": 1.59, "heat_carriers": {"median_free_path_nm": 64, "median_speed_km_per_s": 1.7, "median_lifetime_ps": 34, "percent_of_heat_capacity_that_carries_half_the_heat": 0.86}, "heat_carriers_along_the_best_direction": {"median_speed_km_per_s": 1.4, "median_lifetime_ps": 34, "percent_of_heat_capacity_that_carries_half_the_heat": 0.56}, "heat_carriers_along_the_worst_direction": {"median_speed_km_per_s": 0.79, "median_lifetime_ps": 38, "percent_of_heat_capacity_that_carries_half_the_heat": 0.38}, "frequency_below_which_heat_is_carried_cm-1": {"50%": 27, "90%": 90}, "percent_of_heat_by_frequency_cm-1": {"0 to 20": 29, "20 to 40": 41, "40 to 60": 11, "60 to 80": 6, "80 to 100": 5, "100 to 120": 1, "120 to 140": 2, "140 to 160": 1, "over 160": 4}, "percent_of_heat_by_branch": {"1": 14, "2": 37, "3": 25, "4": 5, "5": 2, "6": 2, "7 to 36": 15}, "modes_that_carry_the_most_heat": [{"branch": 2, "at": "q = (1/9, 0, 0)", "equivalent_wavevectors": 6, "frequency_cm-1": 11, "speed_km_per_s": 1.9, "lifetime_ps": 380, "percent_of_heat": 8.1}, {"branch": 3, "at": "q = (1/9, 0, 0)", "equivalent_wavevectors": 6, "frequency_cm-1": 20, "speed_km_per_s": 3.4, "lifetime_ps": 110, "percent_of_heat": 7.4}, {"branch": 2, "at": "q = (1/9, 1/9, 1/3)", "equivalent_wavevectors": 12, "frequency_cm-1": 21, "speed_km_per_s": 1.9, "lifetime_ps": 86, "percent_of_heat": 2.7}, {"branch": 2, "at": "q = (0, 1/9, 1/3)", "equivalent_wavevectors": 6, "frequency_cm-1": 13, "speed_km_per_s": 1.7, "lifetime_ps": 180, "percent_of_heat": 2.6}, {"branch": 3, "at": "q = (1/9, 0, 1/3)", "equivalent_wavevectors": 6, "frequency_cm-1": 22, "speed_km_per_s": 2.9, "lifetime_ps": 58, "percent_of_heat": 2.5}, {"branch": 2, "at": "q = (1/9, 1/9, 0)", "equivalent_wavevectors": 6, "frequency_cm-1": 20, "speed_km_per_s": 2.0, "lifetime_ps": 130, "percent_of_heat": 2.4}, {"branch": 3, "at": "q = (0, 1/9, 1/3)", "equivalent_wavevectors": 6, "frequency_cm-1": 22, "speed_km_per_s": 3.0, "lifetime_ps": 48, "percent_of_heat": 2.2}, {"branch": 1, "at": "q = (1/9, 0, 0)", "equivalent_wavevectors": 6, "frequency_cm-1": 7, "speed_km_per_s": 1.3, "lifetime_ps": 180, "percent_of_heat": 1.8}], "heat_capacity_weighted_anharmonic_linewidth_percent_of_frequency": 1.1, "cubic_forces_at_classical_thermal_displacements_percent_of_harmonic": 17, "four_phonon_percent_of_heat_carrying_phonons_scattering": 10, "tunnelling_percent_of_conductivity": 3}, "ground_state": {"method": "r²SCAN+rVV10", "program": "dft", "energy_above_hull_meV_per_atom": 0, "magnetic_order": "none"}, "notes_on_the_results": {"notes": ["The conductivity would be 11% higher without four-phonon scattering, and unchanged in the relaxation-time approximation.", "Our own correction for the longest sound waves, which phono3py's mesh samples poorly, gives 12% of the conductivity.", "The grains' walls are taken to scatter every phonon. The conductivity in grains includes 0.10 W/(m K) of tunnelling, which was calculated again with the walls' scattering added to the modes' widths. The values by axis within one grain include tunnelling.", "By the fitted force constants, the lowest optical mode at Γ is 53 cm⁻¹, with 44% of its kinetic energy on Pt (43% on Pt2), 38% on K and 18% on Se; and the lowest mode of the waves that double the cell, at q = (0, 0, 3/2), is 19 cm⁻¹, moving the atoms mostly perpendicular to c, with 61% of its kinetic energy on Pt (45% on Pt2 and 16% on Pt1) and 39% on Se. Under 40 cm⁻¹ the fit can be off by tens of cm⁻¹, and can hide a weak instability. A mode can be low because its atoms are heavy, so these shares needn't show which atom is held most loosely.", "A separate calculation of its harmonic spectrum, by frozen waves, found no imaginary mode at its own wavevectors.", "The remaining notes are on the crystal's structure and ground state.", "At its size, the gap in r²SCAN+rVV10 is typically 20 to 40% too narrow, by our tests, and can be under half the real one."]}, "run_times": {"this_property": ["Drawing of randomly displaced supercells: 1 s on 4 vCPUs (AMD EPYC).", "r²SCAN+rVV10 single point, 94 runs: from 10 s (36 atoms, 9 k-points) to 40 s (60 atoms, 12 k-points) on 16 vCPUs (AMD EPYC), summing to 32 min.", "r²SCAN DFPT permittivity and Born charges with their ground state (12 atoms, 108 k-points, further k-points of its own for the field's response): 56 s on 16 vCPUs (AMD EPYC).", "phono3py and FourPhonon, phonon Boltzmann transport with three-phonon scattering and randomly sampled four-phonon processes, after a fit of force constants to given forces (12 atoms, 729 three-phonon q-points): 4.4 min on 16 vCPUs (AMD EPYC).", "Together these used 9.8 vCPU-hours."]}}